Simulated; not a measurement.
{"formula": "YPaS4", "space_group": "C2/m", "property": "refractive index and optical absorption", "method": {"name": "r²SCAN+rVV10 by independent particles, moved to HSE06's gap, without excitons, local fields, phonons or spin–orbit coupling", "program": "dft", "known_error": "In our tests on 54 crystals with direct gaps over 1.2 eV, it missed the refractive index measured below the gap by 3% on average, while Abbe numbers were about a quarter too high, and absorption near the edge was often only half the measured."}, "notes": ["Local fields would lower the index and the absorption most for light polarised perpendicular to its layers. In our tests on four layered semiconductors, that index less the one within the layers was 0.2 to 0.6 too high, so a large birefringence may be half the real one, and a small one many times too small or of the wrong sign. If p, d or f levels of Pa form a band edge, spin–orbit coupling mixes them, which can brighten a weak or forbidden transition, though not one that parity forbids, and can shrink the spread between polarisations. r²SCAN+rVV10 misplaces the f levels of Pa, so the transitions from or to them are unreliable.", "The onsets share the error of HSE06's gap. In our three tests on gaps that end in an empty f level, HSE06 without spin–orbit coupling lay 0 to 1.1 eV above the measured optical gap.", "Coordinates of k are in the reciprocal axes of the conventional cell.", "The remaining notes are on the crystal's structure and ground state.", "Few compounds of Pa have been made, so a missing competing phase is likelier than usual.", "The gap in r²SCAN+rVV10 is typically 20 to 30% too narrow, by our tests.", "With spin–orbit coupling a gap in r²SCAN+rVV10 is usually too narrow, so it needn't be nearer the real one than the gap without."], "caution": "Some of these results are doubtful; see the notes after them.", "structure": {"cell": {"a": 13.588, "b": 4.046, "c": 6.868, "beta": 121.12}, "sites": [["Y", "2a", 0, 0, 0], ["Pa", "2d", 0, 0.5, 0.5], ["S", "4i", 0.1202, 0, 0.7772], ["S", "4i", 0.3824, 0, 0.7013]], "relaxed_in": "r²SCAN+rVV10", "starting_structure": "a calculated one from the Alexandria database"}, "values": {"refractive_index_at_long_wavelengths": 2.41, "electronic_permittivity": 5.82, "refractive_index_at_589_nm": 2.59, "refractive_index_at_589_nm_by_polarisation": {"nearly perpendicular to the bc plane": 2.31, "along b": 2.69, "at 6° from c": 2.73}, "birefringence_at_long_wavelengths": 0.331, "birefringence_at_589_nm": 0.42, "abbe_number": null, "onset_of_direct_absorption_at_1_per_μm_eV": 2.75, "onset_above_band_gap_eV": 0.33, "onset_of_direct_absorption_at_10_per_μm_eV": 3.22, "direct_absorption_at_589_nm_per_μm": 0, "efficiency_of_an_ideal_solar_cell_0.5_μm_thick_by_direct_absorption_percent": 6.8}, "ground_state": {"method": "r²SCAN+rVV10", "program": "dft", "energy_above_hull_meV_per_atom": 53, "magnetic_order": "none"}, "notes_on_the_results": {"notes": ["Every transition is moved up by 0.91 eV, which makes the least direct gap 2.52 eV, as in HSE06. The band gap in HSE06 is 2.42 eV, and without phonons nothing is absorbed between the two.", "The transition across r²SCAN+rVV10's least direct gap, at the zone-boundary point k = (1, 0, −0.5), is forbidden or nearly so: its Kane energy 2|p|²/m is under 0.01 eV. The first transition at that point whose mean Kane energy is 1 eV or more lies 2.83 eV higher.", "Some polarisation reaches 1 per μm at 2.71 eV, and at 3.17 eV all of them do, a spread of 0.46 eV. The first polarisation lies along b and the last nearly perpendicular to the bc plane, 90° apart.", "Up to 10 eV, the mean ε₂, smoothed by 0.1 eV, has peaks of 6.2 at 4.2 eV, 6.7 at 5.7 eV and 6.4 at 7.5 eV.", "The mean index rises by 0.1773 from 656 to 486 nm, for an Abbe number of 8.9, which doesn't count, since the crystal absorbs at or near those wavelengths.", "Sunlight (AM1.5G) offers 7.2 mA/cm² above the band gap of 2.42 eV, of which a film 500 nm thick on a mirror, with no reflection at its front, absorbs 3.5 by direct transitions. With only the radiative loss of a perfect absorber with that gap, a film's efficiency would be 6.8%.", "Spin–orbit coupling, which is left out, narrows the least direct gap by 0.07 eV, and may move the onsets by as much."]}, "run_times": {"this_property": ["HSE06 single point with band energies (6 atoms, 72 k-points, bands at 4 k-points): 55 s on 16 vCPUs (Intel Xeon).", "r²SCAN+rVV10 single point with independent-particle optics (6 atoms, 108 k-points, 71 bands, k·p interpolation between the k-points): 57 s on 4 vCPUs (Intel Xeon).", "r²SCAN+rVV10 single point with independent-particle optics (6 atoms, 108 k-points, 1 k-point for the optics, 29 empty bands): 39 s on 4 vCPUs (Intel Xeon).", "Together these used 21 vCPU-minutes."]}}